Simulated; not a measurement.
{"molecule": "GeH2(GeH3)", "what": "The cross section and rate for the ionisation of (germyl)dihydridogermanium by electrons, with its polarisability, in the gas", "formula": "H5Ge2", "ligands": {"GeH3": "germyl"}, "about": "Each species is calculated as one molecule in vacuum, in its lowest form found. Molecules are chosen to fill series, and some have never been made.", "series": ["The ions of GeH2X, in the gas", "The ions of GeHₙ(GeH3), in the gas"], "method": {"structure": "The lowest form found of the neutral, a doublet, from starts that the learned potential OrbMol-v2 proposed. It was relaxed in ωB97X-D3(BJ), in PySCF.", "cross_section": "The binary-encounter-Bethe (BEB) model of Kim and Rudd (Phys. Rev. A 50, 3954), a formula with no fitted constant, on the binding and kinetic energies of Hartree–Fock orbitals from PySCF 2.15.1. Those are in def2-TZVP. The level with the largest share (95%) of the orbital that ωB97X-D3(BJ)'s ion lacks is moved to ωB97M-V's vertical ionisation energy, as is any that lies above that, and the others keep Hartree–Fock's energies, which are often too deep. The rates depend strongly on those levels, so they're rougher than the peak. It's the total over all the ions that a collision gives, but leaves out excitation followed by autoionisation. Orbitals of like energies are listed together. Atoms beyond Ne have that basis uncontracted, and SBKJC core potentials, after Huo and Kim (Chem. Phys. Lett. 319, 576). Ionisation from those cores is left out.", "on_G₀W₀'s_levels": "The same sum, on ωB97X-D3(BJ)'s orbitals in that basis, with their binding energies from PySCF's G₀W₀ (density-fitted, by analytic continuation), and with no level moved. Each estimates a band of the photoelectron spectrum, without spin–orbit coupling, though beyond about 20 eV a real band often breaks up into satellites. Levels that DFT puts deeper than 40 eV only keep DFT's energies, and are marked so. A level's make-up is Löwdin's, in the free atoms' orbitals. Each spin has levels of its own, which only roughly stand for the ion's multiplets.", "dipole_and_polarisability": "ωB97M-V without its VV10 term, in PySCF, with all electrons in x2c-TZVPPall and diffuse functions. The polarisability is the electronic part alone, from the dipole in small static fields."}, "checks_against_measurements": ["On 13 measured peak cross sections of main-group molecules (etchants, CO2 and halides of Si, Ga, Ge and Sn), BEB on Hartree–Fock's levels is off by a mean of 1.54 Å² (20.6%), and it misses the limits that were set beforehand (20% in values, 50% in their differences, and 85% of those with the right sign). Its mean signed error is -9.8%, and its largest is 3.71 Å². Its differences between related molecules are 38% off, and 10 of the 11 that are clearly not zero have the right sign. On those 13, BEB on G₀W₀'s levels is off by 22.7%, and misses the limits too. On 7 more (alcohols, oxides of nitrogen and C2H2), which are too few to judge, the two are off by 12.5% and 20.6%, or 16.1% and 19.5% with a rough value for SiMe4.", "The rates, and the cross sections away from the peak, aren't checked.", "On 240 measured photoelectron bands up to 20 eV, of 50 small closed-shell molecules with no metal (matched in order), G₀W₀ is off by a mean of 0.24 eV (1.6%) and at most 1.0 eV, which passes the limit of 3% that was set beforehand. On 58 measured first bands of closed shells, many with heavy atoms, G₀W₀ is off by a mean of 0.15 eV (1.3%) and at most 0.5 eV, which passes the limit of 3% that was set beforehand. Radicals' aren't checked.", "On 16 measured polarisabilities (of hydrides, halides, three metallocenes and OsO4), ωB97M-V is off by a mean of 0.31 Å³ (3.6%), which passes the limit of 6% that was set beforehand, as do its trends. It had no case like this one, so this counts as unchecked."], "vertical_ionisation_energy_eV": {"ωB97M-V": 8.1, "PBE0-D3(BJ)": 8.19, "r²SCAN-D4": 8.31, "B2GP-PLYP-D3(BJ)": 8.12, "CCSD(T)": 8.18}, "Hartree–Fock_orbitals_[binding_eV,kinetic_eV,electrons]": [[8.6, 11.4, 1, "moved to the ionisation energy"], [10.8, 12.9, 1], [11.2, 13.0, 1], [12.5, 14.3, 2], [12.8, 13.4, 1], [13.2, 13.0, 3], [17.9, 10.1, 1], [18.8, 9.9, 1], [20.7, 7.9, 1], [21.3, 7.5, 1]], "BEB_cross_section_Å²": {"10 eV": 0.36, "12 eV": 0.87, "15 eV": 2.38, "20 eV": 4.78, "30 eV": 7.73, "50 eV": 9.29, "70 eV": 9.14, "100 eV": 8.34, "200 eV": 6.02, "500 eV": 3.28, "1000 eV": 1.93}, "its_peak": {"eV": 55, "Å²": 9.33}, "BEB_rate_coefficient_for_Maxwellian_electrons_m³_per_s": {"kT = 2 eV": {"value": 5.1e-16, "with_the_methods'_highest_and_lowest_ionisation_energies": [4.6e-16, 5.1e-16]}, "kT = 3 eV": {"value": 3.3e-15, "with_the_methods'_highest_and_lowest_ionisation_energies": [3.1e-15, 3.3e-15]}, "kT = 5 eV": {"value": 1.8e-14, "with_the_methods'_highest_and_lowest_ionisation_energies": [1.8e-14, 1.8e-14]}, "kT = 10 eV": {"value": 8.1e-14, "with_the_methods'_highest_and_lowest_ionisation_energies": [7.9e-14, 8.1e-14]}}, "on_G₀W₀'s_levels": {"G₀W₀_levels_[binding_eV,kinetic_eV,electrons,make-up]": [[8.3, 11.6, 1, "83% Ge 4p"], [10.6, 13.0, 1, "69% Ge 4p, 25% H 1s"], [10.9, 13.2, 1, "67% Ge 4p, 27% H 1s"], [12.0, 14.5, 2, "62% H 1s, 36% Ge 4p"], [12.4, 13.4, 2, "55% H 1s, 42% Ge 4p"], [12.8, 12.9, 2, "52% H 1s, 45% Ge 4p"], [16.8, 10.1, 1, "45% Ge 4s, 41% H 1s"], [17.3, 10.0, 1, "47% Ge 4s, 40% H 1s"], [19.1, 7.7, 2, "64% Ge 4s, 30% H 1s"]], "BEB_cross_section_Å²": {"10 eV": 0.297, "12 eV": 0.843, "15 eV": 2.6, "20 eV": 5.21, "30 eV": 8.34, "50 eV": 9.9, "70 eV": 9.69, "100 eV": 8.8, "200 eV": 6.32, "500 eV": 3.43, "1000 eV": 2.01}, "its_peak": {"eV": 54, "Å²": 9.93}, "BEB_rate_coefficient_for_Maxwellian_electrons_m³_per_s": {"kT = 2 eV": 5.1e-16, "kT = 3 eV": 3.5e-15, "kT = 5 eV": 1.9e-14, "kT = 10 eV": 8.7e-14}, "agreement": "Its first level, at 8.31 eV, is 3% above ωB97M-V's vertical ionisation energy. Its peak is 6% above that on Hartree–Fock's levels, and its rate at kT = 3 eV is 4% above theirs."}, "in_ωB97M-V": {"dipole_moment_D": 0.17, "mean_polarisability_Å³": 10.8}, "atoms_in_ωB97X-D3(BJ)_Å": "Ge 0.000 0.000 0.000; H -0.409 -0.709 1.304; H -0.490 1.459 0.048; Ge 2.341 -0.201 -0.492; H 3.207 0.460 0.592; H 2.638 0.473 -1.837; H 2.717 -1.684 -0.584", "run_times": ["ωB97X-D3(BJ) relaxations of a neutral species, with its vibrations, and its single points in four functionals and with spin–orbit coupling, and its ions at that structure, its Hartree–Fock orbitals and its dipole in small fields, in PySCF (7 atoms): 544 s on 4 vCPUs (AMD EPYC).", "ωB97X-D3(BJ) single points of a neutral and its cation, with the neutral's Hartree–Fock orbitals and G0W0 levels, in PySCF (7 atoms): 36 s on 4 vCPUs (Intel Xeon)."]}